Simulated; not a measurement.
{"formula": "Nb2Fe3Ru", "space_group": "R-3m", "property": "magnetic ground state among collinear orders", "method": {"name": "r²SCAN", "program": "dft", "known_error": "On metals of V to Ni other than oxides and halides in our tests, it told rightly whether a magnet has a net moment or is an antiferromagnet in 82 of 96, made strong magnets' net moments 14% too large on average, and gave moments to 13 of 22 that have no magnetic order. Its competing phases and elements may have used any of our builds. Put on one zero, their energies agreed within 0.13 meV per atom in nine of ten, but about one magnetic run in fifty ended in another state."}, "notes": ["The moments are spins alone, and a site's is that within a sphere whose radius is about 0.4 of its atom's shortest bond.", "r²SCAN puts the magnetic metals Cr, Fe and Co too low in energy beside many of their compounds, so one that has been made can seem unstable, most of all where that element is among its competing phases.", "Plain r²SCAN's moments in the antiferromagnetic metals that we tested were about right where the measured ones are large, but 1 to 2 μB too high where those are about 2 μB or less. Plain r²SCAN also gives moments, small or large, to many metals that have no magnetic order."], "caution": "Some of these results are doubtful; see the notes after them.", "values": {"magnetic_order": "antiferromagnetic", "kind_of_order_is_decided_in_this_method": true, "net_moment_μB_per_formula_unit": 0.0, "site_moments_μB": {"Nb": [0.06, -0.06], "Fe": [2.66, -2.66]}, "list_of_orders": [{"order": "the ground state's order (spins opposed in none of the Fe–Fe pairs at 2.44 Å, none at 4.23 Å and all at 4.38 Å)", "energy_meV_per_magnetic_atom": -30}, {"order": "parallel spins", "energy_meV_per_magnetic_atom": 0}, {"order": "spins opposed in 1/3 of the Fe–Fe pairs at 2.44 Å, 2/3 at 4.23 Å and 1/3 at 4.38 Å", "energy_meV_per_magnetic_atom": 21}, {"order": "spins opposed in 1/3 of the Fe–Fe pairs at 2.44 Å, 2/3 at 4.23 Å and 2/3 at 4.38 Å", "energy_meV_per_magnetic_atom": 98}]}, "structure": {"cell": {"a": 4.871, "c": 12.431}, "sites": [["Nb", "6c", 0, 0, 0.3732], ["Fe", "9d", 0.5, 0, 0.5], ["Ru", "3a", 0, 0, 0]], "relaxed_in": "r²SCAN", "starting_structure": "a calculated one from the Alexandria database"}, "ground_state": {"method": "r²SCAN", "program": "dft", "energy_above_hull_meV_per_atom": 51}, "notes_on_the_results": {"notes": ["By their coarse meshes of k-points, the list's energies can be several meV off.", "Spins are parallel out to 4.22 Å, and opposed in all of the Fe–Fe pairs at 4.38 Å and in none at 4.87 Å. The spins form alternating (001) layers, 4.1 Å apart.", "This is the lowest state found from ten collinear starts. The list's distances and energies, per Fe, are from rougher runs with fewer k-points, on the structure relaxed from parallel spins. With the two compared states relaxed and with the full k-points, this state lies 32 meV per Fe below parallel spins. The list leaves out further states, from +126 up."]}}